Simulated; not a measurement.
{"formula": "Cs2NbF6", "space_group": "Cmcm", "property": "refractive index and optical absorption", "method": {"name": "r²SCAN by independent particles, moved to HSE06's gap, without excitons, local fields, phonons or spin–orbit coupling", "program": "dft", "known_error": "We have no test on magnets, and in our tests on 54 other crystals with direct gaps over 1.2 eV, it missed the refractive index measured below the gap by 3% on average."}, "notes": ["The onsets share the error of HSE06's gap. In our one test on a magnet of a 4d or 5d metal HSE06's gap was about 2 eV wider than the measured one, and in 44 magnetic insulators of 3d metals it missed by 0.7 eV on average.", "Coordinates of k are in the reciprocal axes of the conventional cell.", "The remaining notes are on the crystal's structure and ground state.", "r²SCAN can choose the wrong magnetic order, or give one to a crystal that really has none."], "caution": "Some of these results are doubtful; see the notes after them.", "structure": {"cell": {"a": 6.434, "b": 14.754, "c": 7.327}, "sites": [["Cs", "4c", 0, 0.047, 0.25], ["Cs", "4c", 0, 0.7296, 0.25], ["Nb", "4c", 0, 0.3871, 0.25], ["F", "4c", 0, 0.2546, 0.25], ["F", "4c", 0, 0.5167, 0.25], ["F", "16h", 0.2308, 0.3821, 0.0636]], "relaxed_in": "r²SCAN", "starting_structure": "a guess, made by putting other elements into another crystal's structure, and relaxing or resizing it with learned potentials"}, "values": {"refractive_index_at_long_wavelengths": 1.54, "electronic_permittivity": 2.36, "refractive_index_at_589_nm": 1.55, "refractive_index_at_589_nm_by_polarisation": {"along a": 1.55, "along b": 1.55, "along c": 1.54}, "birefringence_at_long_wavelengths": 0.015, "birefringence_at_589_nm": 0.015, "abbe_number": null, "onset_of_direct_absorption_at_1_per_μm_eV": 7.42, "onset_above_band_gap_eV": 5.03, "onset_of_direct_absorption_at_10_per_μm_eV": 8.15, "direct_absorption_at_589_nm_per_μm": 0, "efficiency_of_an_ideal_solar_cell_0.5_μm_thick_by_direct_absorption_percent": 0.7}, "ground_state": {"method": "r²SCAN", "program": "dft", "energy_above_hull_meV_per_atom": 0, "magnetic_order": "ferromagnetic", "kind_of_order_is_decided_in_this_method": false}, "notes_on_the_results": {"notes": ["Every transition is moved up by 1.56 eV, which makes the least direct gap 2.39 eV, as in HSE06. That is also its band gap.", "The transition across r²SCAN's least direct gap, at the zone-boundary point k = (0.5, 0.5, 0), is forbidden or nearly so: its Kane energy 2|p|²/m is under 0.01 eV. No transition at that point up to 3.0 eV higher has a mean Kane energy of 1 eV.", "Direct absorption that is under 1 per μm, but can still matter in a thick piece, begins at the least direct gap of 2.39 eV.", "Some polarisation reaches 1 per μm at 5.56 eV, but from 5.67 to 6.28 eV none does, and only at 7.81 eV do they all. By axis, it is first reached at 5.56 eV along a, 7.81 eV along b and 6.29 eV along c. In between, the strongest absorption falls back to 0.48 per μm, at 5.83 eV.", "Up to 9 eV, the mean ε₂, smoothed by 0.1 eV, has a peak of 1.6 at 8.3 eV.", "The mean index rises by 0.0002 from 656 to 486 nm, for an Abbe number of 3293.4, which doesn't count, since the crystal absorbs at or near those wavelengths.", "Sunlight (AM1.5G) offers 7.6 mA/cm² above the band gap of 2.39 eV, of which a film 500 nm thick on a mirror, with no reflection at its front, absorbs 0.4. With only the radiative loss of a perfect absorber with that gap, a film's efficiency would be 0.7%. That is as uncertain as the absorption near the edge.", "The shift exceeds the gap that it corrects, so the strength of the absorption near the edge is uncertain. Where that absorption is strong, the index is uncertain too, even at long wavelengths. In a magnet one shift for all transitions is crude, and those within an ion's own shell, which colour many such crystals, are missing.", "A weaker band lies below the main absorption, and the onset at 1 per μm may be either's.", "The remaining notes are on the crystal's structure and ground state.", "The magnetic order is undecided, since the lowest states are too close to rank with confidence.", "The gap depends on the order: in r²SCAN and on the same k-points, another state, with opposed spins and no net moment, has a gap that is 0.06 eV wider.", "Without a U, the gap in r²SCAN of a compound with moments on an open d shell can be several times too narrow."]}, "run_times": {"this_property": ["HSE06 single point with band energies (18 atoms, 36 k-points, bands at 4 k-points, spin-polarised): 25 s on 16 vCPUs (AMD EPYC).", "r²SCAN single point with independent-particle optics (18 atoms, 144 k-points, 152 bands, k·p interpolation between the k-points, spin-polarised): 25 s on 16 vCPUs (AMD EPYC).", "r²SCAN single point with independent-particle optics (18 atoms, 144 k-points, 1 k-point for the optics, 36 empty bands, spin-polarised): 26 s on 16 vCPUs (AMD EPYC).", "Together these used 20 vCPU-minutes."]}}